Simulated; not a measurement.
{"formula": "Ca5Ge2As6", "space_group": "Pbam", "property": "band gap under pressure", "method": {"name": "r²SCAN, from cells of slightly less and more volume with the shape and atoms relaxed, at 0 K", "program": "dft", "known_error": "In our tests of r²SCAN on nine mostly stiff crystals without moments, the gap's dE/d ln V was on average 1.0 eV from the measured one and its dE/dP 7 meV per GPa, though a soft crystal's error per GPa can be many times that."}, "caution": "The crystal's structure or ground state is in some doubt; see the notes after the results.", "values": {"gap_slope_with_pressure_meV_per_GPa": 23.5, "gap_slope_with_log_volume_eV": -1.17, "least_direct_gap_slope_with_log_volume_eV": -1.15, "hydrostatic_bulk_modulus_GPa": 49.8}, "structure": {"cell": {"a": 11.806, "b": 13.302, "c": 4.029}, "sites": [["Ca", "2a", 0, 0, 0], ["Ca", "4g", 0.1235, 0.2405, 0], ["Ca", "4g", 0.1303, 0.5662, 0], ["Ge", "4h", 0.2144, 0.895, 0.5], ["As", "4g", 0.1313, 0.8049, 0], ["As", "4h", 0.0795, 0.3953, 0.5], ["As", "4h", 0.1709, 0.0756, 0.5]], "relaxed_in": "r²SCAN", "starting_structure": "a guess, made by putting other elements into another crystal's structure, and relaxing or resizing it with learned potentials"}, "ground_state": {"method": "r²SCAN", "program": "dft", "energy_above_hull_meV_per_atom": 26, "band_gap_eV": 0.18, "magnetic_order": "none"}, "notes_on_the_results": {"notes": ["With 1% less and more volume (steps of 0.01 in ln V), and the shape and atoms relaxed, the pressure changes by +0.51 and −0.49 GPa, which is a bulk modulus of 49.8 GPa. Each 1% of volume changes a by 0.42%, b by 0.27% and c by 0.31%.", "The r²SCAN gap changes by +12 meV when squeezed and by −12 meV when stretched, so dE/d ln V is −1.17 eV and dE/dP is 23.5 meV per GPa.", "The least direct gap changes by +11 meV when squeezed and by −11 meV when stretched, so its dE/d ln V is −1.15 eV and its dE/dP is 23.0 meV per GPa.", "The remaining notes are on the crystal's structure and ground state.", "In r²SCAN, a gap as narrow as this crystal's is often half the real one, or less."]}, "run_times": {"this_property": ["r²SCAN relaxation in a fixed cell, 8 runs (26 atoms, 84 k-points): from 21 s (3 steps) to 55 s (6 steps) on 16 vCPUs (AMD EPYC), summing to 4.7 min.", "r²SCAN single point with band energies, 3 runs (26 atoms, 40 k-points, bands at 75 k-points): 32 to 33 s each on 16 vCPUs (AMD EPYC), summing to 97 s.", "Together these used 1.7 vCPU-hours."]}}